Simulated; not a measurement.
{"formula": "PdGa2", "space_group": "Cmce", "property": "optical response and colour of a metal", "method": {"name": "r²SCAN", "program": "dft", "known_error": "In our tests on 21 metals, its reflectance near 633 nm missed the measured one by 4 percentage points in the median, but by 19 to 28 in copper, TiN and AuAl₂, and in an earlier test by 38 in VN."}, "notes": ["The spectrum is that of independent particles, without local fields or spin–orbit coupling. The free electrons' damping isn't calculated, but taken as 0.1 eV. The transitions between bands are smeared by 0.1 eV, and their lifetimes, which would smooth peaks and dips, are left out.", "A reflectance is a flat surface's at normal incidence, and the colour is that of its mirror reflection in daylight. They and ε are means over polarisations. The film is free-standing and has that mean ε, and the sunlight is AM1.5G. The sphere is far smaller than the wavelength, and a value for a range is a mean over photon energy.", "The lowest plasmon is taken as the first energy at which ε₁ rises through zero with an ε₂ under 2, or under 5 if that zero is sharp. The strongest peak of energy loss can lie far higher. Over 8 eV ε₁ often grazes zero, so the plasmon can be many eV wide, and another zero could have counted. Its energy hasn't been tested against measurement."], "values": {"unscreened_plasma_energy_of_free_electrons_eV": 6.46, "least_unscreened_plasma_energy_over_polarisations_eV": 4.75, "polarisation_of_plasmon_and_onset": "along b", "lowest_plasmon_eV": 14.4, "interband_onset_eV": null, "reflectance_percent": {"450 nm": 59, "550 nm": 59, "633 nm": 68, "650 nm": 70}, "permittivity_at_633_nm": {"ε1": -11, "ε2": 13}, "interband_ε2": {"0.5 eV": 89, "0.75 eV": 55, "1 eV": 34, "1.25 eV": 26, "1.5 eV": 19, "2 eV": 12, "3 eV": 12, "5 eV": 5.4}, "plasmonic_quality_−ε1/ε2_at_633_nm": 0.85, "colour_CIELAB": {"L*": 82, "a*": 5, "b*": 2, "C*": 5}, "sunlight_absorbed_by_an_opaque_piece_percent": 28, "daylight_through_a_10_nm_film_percent": 30, "width_of_hyperbolic_range_eV": 0.0, "absorption_of_a_small_sphere_in_water_um2_per_um3": {"400 to 700 nm": 17, "700 to 1350 nm": 3.0}, "mean_interband_ε2_from_800_to_2500_nm": 40}, "structure": {"cell": {"a": 12.195, "b": 5.744, "c": 5.748}, "sites": [["Pd", "8d", 0.1191, 0, 0], ["Ga", "8e", 0.25, 0.2472, 0.25], ["Ga", "8f", 0, 0.1646, 0.3357]], "relaxed_in": "r²SCAN", "starting_structure": "a calculated one from the Alexandria database"}, "ground_state": {"method": "r²SCAN", "program": "dft", "energy_above_hull_meV_per_atom": 36, "magnetic_order": "none"}, "notes_on_the_results": {"notes": ["The free electrons' plasma energy is 6.46 eV (4.8 along a, 7.2 along b and 7.1 along c). The plasmon is given for light polarised along b, where the crystal conducts best. With the transitions between bands, the lowest plasmon lies at 14.40 eV, where that polarisation's ε₁ rises through zero and ε₂, with the free electrons' part, is 0.79.", "Up to 8 eV, the mean ε₂ of the transitions between bands has a local peak of 16 at 2.6 eV. For light polarised along b, the ε₂ of the transitions between bands is already over 1 at 0.3 eV, the lowest energy that is looked at, so no onset is given. A clear window, in which it stays under 1 just above the plasmon, is looked for only where the plasmon lies under 5 eV.", "At 633 nm, by axis, ε is −2.4 + 16i along a, −15 + 11i along b and −15 + 11i along c. Depending on the polarisation, it reflects 53% along a, 75% along b and 76% along c, a contrast of 23 points.", "The absorption of a small sphere of it in water has no strong, clear peak between 0.5 and 5 eV, but rises to 99 μm² per μm³ by 5 eV. The sphere's plasmon needs ε₁ near −3.5 and a small ε₂.", "From 2.07 eV to 2.61 eV, ε₁ is negative for one polarisation and positive for another. But to count as hyperbolic it has to be larger in size than ε₂ in both, and no such range is 0.05 eV wide. Within that stretch it comes nearest at 2.36 eV, where ε is 3.6 + 18i along a, −8.3 + 12i along b and −7.7 + 12i along c.", "The remaining notes are on the crystal's structure and ground state.", "Another structure of this formula, one built by analogy with a form of PtGa₂, in space group Fm-3m, lies 16 meV per atom below the crystal."]}, "run_times": {"this_property": ["r²SCAN single point with independent-particle optics (12 atoms, 288 k-points, 171 bands, k·p interpolation between the k-points): 2.7 min on 4 vCPUs (Intel Xeon)."]}}